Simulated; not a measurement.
{"formula": "C28H28N2NiO2S4", "space_group": "P-1", "property": "magnetic ground state among collinear orders", "method": {"name": "r²SCAN+rVV10", "program": "dft", "known_error": "On insulators without a U in our tests, it told rightly whether a magnet has a net moment or is an antiferromagnet in 124 of 135, missed measured ordered moments by 0.4 μB on average, and gave an order to 9 of 22 that really have none. Its competing phases and elements may have used any of our builds. Put on one zero, their energies agreed within 0.13 meV per atom in nine of ten, but about one magnetic run in fifty ended in another state."}, "notes": ["The moments are spins alone, and a site's is that within a sphere whose radius is about 0.4 of its atom's shortest bond.", "A label such as S1 counts that element's sites, in the structure's order.", "Without a U, the gap in r²SCAN+rVV10 of a compound with moments on an open d shell can be several times too narrow."], "caution": "Some of these results are doubtful; see the notes after them.", "values": {"magnetic_order": "ferromagnetic", "kind_of_order_is_decided_in_this_method": false, "net_moment_μB_per_formula_unit": 2.0, "magnetisation_T": 0.035, "site_moments_μB": {"N": 0.04, "Ni": 1.46, "S1": 0.04, "S2": 0.04}, "list_of_orders": [{"order": "spins opposed in all of the Ni–Ni pairs at 6.44 Å, all at 9.49 Å and all at 11.66 Å", "energy_meV_per_magnetic_atom": -0.9}, {"order": "spins opposed in all of the Ni–Ni pairs at 6.44 Å, all at 9.49 Å and none at 11.66 Å", "energy_meV_per_magnetic_atom": -0.9}, {"order": "spins opposed in all of the Ni–Ni pairs at 6.44 Å, none at 9.49 Å and none at 11.66 Å", "energy_meV_per_magnetic_atom": -0.9}, {"order": "spins opposed in all of the Ni–Ni pairs at 6.44 Å, none at 9.49 Å and all at 11.66 Å", "energy_meV_per_magnetic_atom": -0.9}, {"order": "parallel spins", "energy_meV_per_magnetic_atom": 0}]}, "structure": {"cell": {"a": 6.436, "b": 9.487, "c": 11.658, "alpha": 71.29, "beta": 87.17, "gamma": 79.88}, "sites": [["N", "2i", 0.0206, 0.7727, 0.0934], ["H", "2i", 0.0545, 0.3446, 0.2538], ["H", "2i", 0.0311, 0.2321, 0.5972], ["H", "2i", 0.1422, 0.1219, 0.4335], ["H", "2i", 0.2325, 0.606, 0.9466], ["H", "2i", 0.2574, 0.2334, 0.984], ["H", "2i", 0.298, 0.7591, 0.1802], ["H", "2i", 0.278, 0.3542, 0.6747], ["H", "2i", 0.3272, 0.4824, 0.2916], ["H", "2i", 0.2534, 0.7438, 0.5764], ["H", "2i", 0.3578, 0.5976, 0.8112], ["H", "2i", 0.4212, 0.4456, 0.9467], ["H", "2i", 0.362, 0.6363, 0.4124], ["H", "2i", 0.4235, 0.1976, 0.2294], ["H", "2i", 0.4603, 0.0123, 0.3315], ["Ni", "1a", 0, 0, 0], ["C", "2i", 0.0445, 0.4651, 0.2093], ["C", "2i", 0.1233, 0.4553, 0.8692], ["C", "2i", 0.1284, 0.3011, 0.9236], ["C", "2i", 0.181, 0.695, 0.1689], ["C", "2i", 0.1969, 0.5414, 0.2296], ["C", "2i", 0.1867, 0.2399, 0.5579], ["C", "2i", 0.1921, 0.9278, 0.8019], ["C", "2i", 0.2488, 0.1779, 0.4661], ["C", "2i", 0.2934, 0.5297, 0.895], ["C", "2i", 0.3262, 0.3071, 0.6023], ["C", "2i", 0.4106, 0.7482, 0.5392], ["C", "2i", 0.4499, 0.1848, 0.416], ["C", "2i", 0.4723, 0.6882, 0.446], ["C", "2i", 0.495, 0.8766, 0.6869], ["O", "2i", 0.2713, 0.8891, 0.7066], ["S", "2i", 0.0736, 0.0473, 0.1866], ["S", "2i", 0.343, 0.9502, 0.9074]], "relaxed_in": "r²SCAN+rVV10", "starting_structure": "a measured one from the Crystallography Open Database"}, "ground_state": {"method": "r²SCAN+rVV10", "program": "dft", "energy_above_hull_meV_per_atom": 183}, "notes_on_the_results": {"notes": ["By their coarse meshes of k-points, the list's energies can be several meV off.", "The lowest orders that were compared lie within 1 meV per magnetic atom of each other, so in this method the crystal would order only below about 10 K, if at all, unless other pairs of spins couple more strongly.", "Its volume ends 7% smaller than in the measured structure from which it began. The calculation leaves out thermal and zero-point expansion.", "The magnetic order is undecided, since the lowest states are too close to rank with confidence. One of them has opposed spins and no net moment, and the values are for another.", "No state is clearly lower than this one, of those found from nine collinear starts. The list's distances and energies, per Ni, are from rougher runs with fewer k-points, on the structure relaxed from parallel spins. With the full k-points, and relaxed only where that promised a gain, the best other state lies 0.9 meV per Ni lower. That is so slight that parallel spins are shown by convention. The list leaves out further states, from 0.0 up.", "Other spin states of Ni were relaxed from the one that is given, of a net 2 μB per Ni, with any net moment held. They kept its symmetry, so another distortion could lower them. The state without spin polarisation lies 734 meV per Ni higher."]}}